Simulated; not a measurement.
{"formula": "IrSi", "space_group": "Pnma", "property": "optical response and colour of a metal", "method": {"name": "r²SCAN", "program": "dft", "known_error": "In our tests on 21 metals, its reflectance near 633 nm missed the measured one by 4 percentage points in the median, but by 19 to 28 in copper, TiN and AuAl₂, and in an earlier test by 38 in VN."}, "notes": ["The spectrum is that of independent particles, without local fields or spin–orbit coupling. The free electrons' damping isn't calculated, but taken as 0.1 eV. The transitions between bands are smeared by 0.1 eV, and their lifetimes, which would smooth peaks and dips, are left out.", "A reflectance is a flat surface's at normal incidence, and the colour is that of its mirror reflection in daylight. They and ε are means over polarisations. The film is free-standing and has that mean ε, and the sunlight is AM1.5G. The sphere is far smaller than the wavelength, and a value for a range is a mean over photon energy. The dip is the lowest clear local minimum from 390 to 750 nm, and its place is only rough.", "The lowest plasmon is taken as the first energy at which ε₁ rises through zero with an ε₂ under 2, or under 5 if that zero is sharp. The strongest peak of energy loss can lie far higher. Over 8 eV ε₁ often grazes zero, so the plasmon can be many eV wide, and another zero could have counted. Its energy hasn't been tested against measurement."], "caution": "The crystal's structure or ground state is in some doubt; see the notes after the results.", "values": {"unscreened_plasma_energy_of_free_electrons_eV": 3.8, "least_unscreened_plasma_energy_over_polarisations_eV": 1.85, "polarisation_of_plasmon_and_onset": "along b", "lowest_plasmon_eV": 23.51, "interband_onset_eV": null, "reflectance_percent": {"450 nm": 43, "550 nm": 37, "633 nm": 36, "650 nm": 35}, "permittivity_at_633_nm": {"ε1": 13, "ε2": 7.8}, "dip_in_reflectance": {"wavelength_nm": 690, "reflectance_percent": 35}, "interband_ε2": {"0.5 eV": 7.8, "0.75 eV": 5.6, "1 eV": 5.8, "1.25 eV": 6.4, "1.5 eV": 6.1, "2 eV": 7.7, "3 eV": 13, "5 eV": 12}, "colour_CIELAB": {"L*": 67, "a*": 1, "b*": -6, "C*": 6}, "sunlight_absorbed_by_an_opaque_piece_percent": 58, "daylight_through_a_10_nm_film_percent": 39, "width_of_hyperbolic_range_eV": 0.58, "absorption_of_a_small_sphere_in_water_um2_per_um3": {"400 to 700 nm": 6.5, "700 to 1350 nm": 6.1}, "mean_interband_ε2_from_800_to_2500_nm": 6.1}, "structure": {"cell": {"a": 5.542, "b": 3.251, "c": 6.272}, "sites": [["Ir", "4c", 0.0013, 0.25, 0.2053], ["Si", "4c", 0.1813, 0.25, 0.5631]], "relaxed_in": "r²SCAN", "starting_structure": "a measured one from the Crystallography Open Database"}, "ground_state": {"method": "r²SCAN", "program": "dft", "energy_above_hull_meV_per_atom": 0, "magnetic_order": "none"}, "notes_on_the_results": {"notes": ["The free electrons' plasma energy is 3.80 eV (1.9 along a, 5.6 along b and 3.0 along c). The plasmon is given for light polarised along b, where the crystal conducts best. That polarisation's ε₁ first rises through zero at 1.56 eV, but with an ε₂ of 6.6 that is too damped to count as a plasmon. The lowest zero that is sharp, or has little loss, is the plasmon at 23.51 eV.", "Up to 8 eV, the mean ε₂ of the transitions between bands has local peaks of 17 at 3.3 eV and 13 at 7.0 eV. For light polarised along b, the ε₂ of the transitions between bands is already over 1 at 0.3 eV, the lowest energy that is looked at, so no onset is given. A clear window, in which it stays under 1 just above the plasmon, is looked for only where the plasmon lies under 5 eV.", "At 633 nm, by axis, ε is 16 + 7.8i along a, 6.1 + 5.5i along b and 16 + 10i along c. Depending on the polarisation, it reflects 39% along a, 26% along b and 41% along c, a contrast of 15 points.", "Between 0.5 and 5 eV, a small sphere of it in water absorbs with its most prominent peak at 1.48 eV, where its cross-section for each volume is 8.5 μm² per μm³ and ε is −1.4 + 7.0i for the polarisation that absorbs most. By 5 eV that cross-section has risen further, to 28. The sphere's plasmon needs ε₁ near −3.5 and a small ε₂.", "From 0.60 eV to 1.18 eV the crystal is hyperbolic: ε₁ is negative for one polarisation and positive for another, and in both larger in size than ε₂. The loss matters least at 0.75 eV, where ε is 8.9 + 3.3i along a, −40 + 15i along b and 5.3 + 8.4i along c. Its lower end is set by the positive ε₁, where ε is 4.8 + 5.1i along a. Its upper end is set by the negative ε₁, where ε is −8.5 + 8.6i along b.", "The remaining notes are on the crystal's structure and ground state.", "Learned potentials relaxed some other structures of this formula and put them higher, and DFT didn't calculate them, so one may still be lower."]}, "run_times": {"this_property": ["r²SCAN single point with independent-particle optics (8 atoms, 540 k-points, 56 empty bands): 5.1 min on 4 vCPUs (AMD EPYC)."]}}